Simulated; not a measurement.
{"formula": "Re3As7", "space_group": "Im-3m", "property": "phonon spectrum", "method": {"name": "harmonic phonons by finite displacements in r²SCAN", "program": "The DFT code for the forces and phonopy 4.13 for the interpolation, with our own scripts for the force constants and sums", "known_error": "In our tests on crystals that r²SCAN makes metals without moments, the entropy at 298 K was typically 2% from the measured one and at worst 13% too low (13 crystals), the highest optical frequency at Γ, without any longitudinal shift, typically 4% and at worst 14% (14), and the zone's boundary wasn't tested."}, "notes": ["The force constants are from frozen waves at 3 distinct wavevectors, on a superlattice that is at least 15 Å across.", "The electrons are smeared by 0.15 eV, which weakens any anomaly that comes from the Fermi surface.", "The sums over the modes are given whether or not the crystal survives to each temperature, and leave out anharmonicity, thermal expansion and the electrons' part.", "The k-points can move a metal's low modes far: in our tests a denser mesh raised one by half in one metal, and made a large imaginary one real in another.", "An instability that the Fermi surface causes between the calculated wavevectors could be missed, as could a weak one to a uniform strain.", "The Debye temperature is that of a Debye spectrum with the same mean frequency, and can lie far from the usual one, which rests on the sound waves.", "The dispersion's lines are in the reciprocal axes of the conventional cell, and run from Γ up to the wave that doubles the primitive cell. A point with * is interpolated, which is least sure for the lowest branches, and can make a real mode imaginary.", "The values leave out spin–orbit coupling."], "structure": {"cell": {"a": 8.794}, "sites": [["Re", "12e", 0.3407, 0, 0], ["As", "12d", 0.25, 0, 0.5], ["As", "16f", 0.1659, 0.1659, 0.1659]], "relaxed_in": "r²SCAN", "starting_structure": "a measured one from the Crystallography Open Database"}, "values": {"has_imaginary_modes": false, "highest_frequency_cm-1": 273, "optical_frequencies_at_gamma_cm-1": [88, 114, 114, 114, 115, 115, 115, 117, 117, 117, 121, 121, 121, 155, 155, 160, 160, 160, 171, 171, 171, 172, 172, 172, 182, 182, 182, 185, 185, 185, 197, 197, 197, 203, 217, 217, 217, 223, 223, 223, 227, 227, 228, 228, 228, 231, 231, 231, 235, 235, 235, 254, 254, 254, 265, 273, 273], "frequencies_at_zone_boundary_cm-1": {"N": [69, 72, 76, 76, 90, 92, 94, 105, 108, 110, 116, 117, 126, 129, 132, 141, 147, 151, 157, 160, 162, 166, 167, 168, 170, 170, 171, 178, 178, 182, 188, 188, 191, 191, 193, 196, 200, 207, 211, 214, 222, 222, 222, 226, 226, 231, 232, 234, 234, 236, 237, 240, 241, 241, 249, 250, 251, 251, 261, 267], "H": [94, 94, 94, 100, 100, 100, 100, 100, 100, 107, 107, 107, 114, 114, 114, 153, 153, 153, 158, 158, 158, 165, 165, 166, 166, 166, 174, 174, 174, 179, 179, 179, 186, 193, 193, 203, 207, 217, 217, 222, 222, 222, 224, 224, 224, 226, 226, 226, 230, 230, 230, 244, 244, 244, 249, 249, 249, 252, 256, 256]}, "dispersion_cm-1": {"(ζ, 0, 0)": {"ζ = 0": [0, 0, 0, 88, 114, 114, 114, 115, 115, 115, 117, 117, 117, 121, 121, 121, 155, 155, 160, 160, 160, 171, 171, 171, 172, 172, 172, 182, 182, 182, 185, 185, 185, 197, 197, 197, 203, 217, 217, 217, 223, 223, 223, 227, 227, 228, 228, 228, 231, 231, 231, 235, 235, 235, 254, 254, 254, 265, 273, 273], "ζ = 1/2*": [55, 55, 84, 91, 101, 101, 102, 103, 107, 107, 113, 113, 113, 129, 129, 137, 153, 154, 154, 158, 158, 168, 168, 172, 172, 172, 177, 177, 178, 179, 181, 190, 191, 191, 193, 196, 210, 211, 211, 217, 218, 221, 223, 223, 227, 228, 229, 229, 234, 234, 237, 237, 240, 240, 248, 251, 251, 255, 266, 266], "ζ = 1": [94, 94, 94, 100, 100, 100, 100, 100, 100, 107, 107, 107, 114, 114, 114, 153, 153, 153, 158, 158, 158, 165, 165, 166, 166, 166, 174, 174, 174, 179, 179, 179, 186, 193, 193, 203, 207, 217, 217, 222, 222, 222, 224, 224, 224, 226, 226, 226, 230, 230, 230, 244, 244, 244, 249, 249, 249, 252, 256, 256]}, "(ζ, ζ, 0)": {"ζ = 0": [0, 0, 0, 88, 114, 114, 114, 115, 115, 115, 117, 117, 117, 121, 121, 121, 155, 155, 160, 160, 160, 171, 171, 171, 172, 172, 172, 182, 182, 182, 185, 185, 185, 197, 197, 197, 203, 217, 217, 217, 223, 223, 223, 227, 227, 228, 228, 228, 231, 231, 231, 235, 235, 235, 254, 254, 254, 265, 273, 273], "ζ = 1/4*": [36, 40, 64, 87, 102, 104, 105, 107, 111, 113, 113, 116, 124, 125, 126, 129, 156, 157, 157, 160, 163, 163, 168, 170, 171, 175, 176, 178, 179, 181, 181, 188, 191, 195, 196, 196, 204, 211, 212, 215, 222, 222, 223, 224, 224, 229, 231, 231, 232, 234, 235, 237, 239, 239, 249, 252, 252, 260, 270, 270], "ζ = 1/2": [69, 72, 76, 76, 90, 92, 94, 105, 108, 110, 116, 117, 126, 129, 132, 141, 147, 151, 157, 160, 162, 166, 167, 168, 170, 170, 171, 178, 178, 182, 188, 188, 191, 191, 193, 196, 200, 207, 211, 214, 222, 222, 222, 226, 226, 231, 232, 234, 234, 236, 237, 240, 241, 241, 249, 250, 251, 251, 261, 267]}, "(ζ, ζ, ζ)": {"ζ = 0": [0, 0, 0, 88, 114, 114, 114, 115, 115, 115, 117, 117, 117, 121, 121, 121, 155, 155, 160, 160, 160, 171, 171, 171, 172, 172, 172, 182, 182, 182, 185, 185, 185, 197, 197, 197, 203, 217, 217, 217, 223, 223, 223, 227, 227, 228, 228, 228, 231, 231, 231, 235, 235, 235, 254, 254, 254, 265, 273, 273], "ζ = 1/2*": [72, 72, 86, 86, 86, 88, 88, 88, 100, 100, 100, 137, 138, 138, 138, 138, 151, 153, 153, 153, 158, 158, 167, 167, 167, 178, 178, 178, 183, 183, 185, 185, 185, 192, 196, 196, 200, 200, 200, 220, 220, 220, 231, 231, 231, 233, 233, 233, 237, 237, 237, 242, 242, 242, 245, 251, 251, 256, 256, 256], "ζ = 1": [94, 94, 94, 100, 100, 100, 100, 100, 100, 107, 107, 107, 114, 114, 114, 153, 153, 153, 158, 158, 158, 165, 165, 166, 166, 166, 174, 174, 174, 179, 179, 179, 186, 193, 193, 203, 207, 217, 217, 222, 222, 222, 224, 224, 224, 226, 226, 226, 230, 230, 230, 244, 244, 244, 249, 249, 249, 252, 256, 256]}}, "density_of_states": {"bin_width_cm-1": 20, "percent_of_modes": [0, 0, 1, 2, 7, 9, 6, 8, 15, 12, 7, 20, 10, 3]}, "mean_frequency_cm-1": 179, "mean_frequency_by_element_cm-1": {"Re": 142, "As": 194}, "debye_temperature_of_the_mean_frequency_K": 343, "widest_gap_cm-1": 0, "zero_point_energy_meV_per_atom": 33.3, "vibrational_free_energy_meV_per_atom": {"50 K": 33, "100 K": 30, "200 K": 14, "298 K": -13, "600 K": -140, "1000 K": -366}, "vibrational_entropy_J_per_K_mol_atoms": {"50 K": 2.1, "100 K": 9.1, "200 K": 22.0, "298 K": 31.0, "600 K": 47.8, "1000 K": 60.4}, "isochoric_heat_capacity_J_per_K_mol_atoms": {"50 K": 5.4, "100 K": 14.8, "200 K": 21.6, "298 K": 23.3, "600 K": 24.5, "1000 K": 24.8}, "isochoric_specific_heat_at_298_K_J_per_g_K": 0.215, "mean_on_site_force_constant_N_per_m": {"Re": 252, "As": 177}, "rms_displacement_along_one_axis_at_298_K_Å": {"Re": 0.057, "As": 0.064}, "rms_displacement_along_one_axis_at_0_K_Å": {"Re": 0.027, "As": 0.036}}, "measured": ["Measured: heat capacity 248.64 J/(mol K) (single crystal, 298.15 K).", "Measured: heat capacity 24.864 J/(K·mol of atoms) (single crystal, 298.15 K).", "Measured: standard entropy 336.81 J/(mol K), or 33.681 J/(K·mol of atoms) (single crystal, 298.15 K).", "Measured: standard entropy 336.81 J/(mol K) (single crystal, 298.15 K)."], "ground_state": {"method": "r²SCAN", "program": "dft", "energy_above_hull_meV_per_atom": 29, "magnetic_order": "none"}, "notes_on_the_results": {"notes": ["The zone's boundary is listed only where a wave doubles the cell. The softest mode there has 58% of its kinetic energy on Re and 42% on As, and moves the atoms mostly across the wavevector. As moves furthest.", "The spectrum has no gap wider than 6 cm⁻¹."]}, "run_times": {"this_property": ["r²SCAN single point (20 atoms, 256 k-points): 37 s on 4 vCPUs (Intel Xeon).", "r²SCAN single point, 17 runs: from 1.8 min (20 atoms, 256 k-points) to 8.1 min (40 atoms, 128 k-points) on 16 vCPUs (Intel Xeon), summing to 68 min.", "phonopy, phonon spectrum and thermal properties from given force constants (20 atoms): 1 s on 4 vCPUs (Intel Xeon).", "phonopy, phonon density of states from given force constants (20 atoms): 1 s on 4 vCPUs (Intel Xeon).", "phonopy, phonon dispersion from given force constants (20 atoms): 1 s on 4 vCPUs (Intel Xeon).", "Together these used 18 vCPU-hours."]}}